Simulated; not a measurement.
{"material": "β-Al₁.₅In₀.₅O₃/β-Ga₂O₃ on β-Ga₂O₃(010)", "family": "junctions of β-Ga₂O₃'s alloys", "design": {"substrate": "beta-Ga2O3", "face": "010", "first": "beta-Al1.5In0.5O3", "second": "beta-Ga2O3"}, "junction": "β-Al₁.₅In₀.₅O₃/β-Ga₂O₃ on β-Ga₂O₃(010)", "structure": "β-gallia", "substrate": "β-Ga₂O₃", "face": "(010)", "method": {"program": "dft", "version": "0.2.0 for most permittivities and relaxations of superlattices", "settings": "PAW at 520 eV. Each layer is relaxed in r²SCAN as a strained bulk crystal. Its band edges are those of a dielectric-dependent hybrid, which is PBE0 with its share of exact exchange set once to the inverse of the layer's electronic permittivity in r²SCAN. r²SCAN adds the shifts from a finer k-mesh and from spin–orbit coupling. The potentials at the atoms of an r²SCAN superlattice line up the two layers, whose middles are held while the interfaces relax, and the barriers are the mean of its two interfaces'."}, "check_against_measurements": {"summary": "The barrier for electrons was compared with 10 measured junctions of β-(Al,Ga)₂O₃ on β-Ga₂O₃ (Bhuiyan et al., 2020, 2021 and 2023; Wakabayashi et al., 2018), each a valence offset from photoemission plus measured gaps, with up to 52% Al, which was rounded to eighths. Its mean error was 0.07 eV in a value and 0.12 eV in a change between two junctions, but nine of the ten come from one laboratory and are uncertain by 0.15 to 0.2 eV, and four are on (100), which isn't offered here since its calculated value depends by up to 0.2 eV on where the alloy's cell is cut. The barrier for holes, on which the type of alignment rests, failed its check, and the face's effect, alloys with In or more Al, other substrates and the gaps are unchecked.", "properties": {"barrier for electrons": {"bar": "met", "least_change_taken_as_resolved": "0.2 eV"}}, "failed": {"barrier for holes": "an error in a change of 0.133 eV, against a bar of 0.06 and 0.125 for predicting no change"}}, "warnings": "An alloy is one small ordered cell, the interfaces are undoped, and the atoms don't vibrate. Whether a layer could be grown, or would relax its strain, separate or take another structure, is untested.", "definitions": "The barrier for electrons is the second layer's conduction edge less the first's, and that for holes is the first's valence edge less the second's. Of the four methods, the last is the result, and the only one that the check against measurements speaks of. The substrate only sets the lattice in the plane. Strain is positive under tension, against a lattice that in an alloy is interpolated linearly between calculated ones.", "barriers_from_the_first_layer_into_the_second_eV": {"r²SCAN": {"electrons": -0.776, "holes": 0.132}, "HSE06": {"electrons": -0.65, "holes": 0.097}, "dielectric-dependent hybrid": {"electrons": -0.812, "holes": -0.225}, "that hybrid with spin–orbit coupling": {"electrons": -0.812, "holes": -0.225}}, "calculated_alignment": "straddling (type I)", "layers": [{"material": "β-Al₁.₅In₀.₅O₃", "is_an_ordered_model_of_an_alloy": true, "strains_along_the_cell_vectors_in_the_plane_percent": [0.64, -0.24], "principal_strains_in_the_plane_percent": [-0.8, 0.88], "strain_along_the_growth_percent": 0.58, "mean_bonds_A": {"In–O": 2.139, "Al–O": 1.971, "Al–O in tetrahedra": 1.776}, "electronic_permittivity_r2scan": 3.22, "share_of_exact_exchange": 0.311, "orbitals_of_the_edges_r2scan": {"valence": {"O 2p": 0.969, "Al 3p": 0.02}, "conduction": {"O 2s": 0.283, "O 2p": 0.092, "In 5s": 0.316, "In 5p": 0.021, "Al 3s": 0.28, "Al 3p": 0.008}}, "gap_eV": {"r²SCAN": 3.667, "HSE06": 4.723, "dielectric-dependent hybrid": 6.077, "that hybrid with spin–orbit coupling": 6.079}, "structure_before_relaxing_A": {"symbols": ["O", "O", "O", "O", "O", "O", "O", "O", "O", "O", "O", "O", "In", "In", "Al", "Al", "Al", "Al", "Al", "Al"], "cell": [[5.809, 0.0, 0.0], [-2.925066, 11.899769, 0.0], [0.0, 0.0, 3.034343]], "positions": [[0.156354, 1.963462, 0.0], [2.764431, 2.05866, 0.0], [0.04208, 5.902285, 0.0], [2.841854, 5.997484, 0.0], [0.119503, 9.841109, 0.0], [2.72758, 9.936307, 0.0], [4.304387, 0.047599, 1.517172], [1.582036, 3.891225, 1.517172], [4.190113, 3.986423, 1.517172], [-1.306179, 7.913346, 1.517172], [1.301898, 8.008545, 1.517172], [-1.420453, 11.85217, 1.517172], [2.990452, 4.045922, 0.0], [-0.106518, 7.853848, 0.0], [1.356015, 1.903963, 1.517172], [1.527919, 9.995806, 1.517172], [4.354899, 1.070979, 0.0], [-1.470965, 10.82879, 0.0], [-0.008432, 4.878905, 1.517172], [2.892366, 7.020864, 1.517172]]}, "structure_after_relaxing_A": {"symbols": ["O", "O", "O", "O", "O", "O", "O", "O", "O", "O", "O", "O", "In", "In", "Al", "Al", "Al", "Al", "Al", "Al"], "cell": [[5.809, 0.0, 0.0], [-2.925066, 11.899769, 0.0], [0.0, 0.0, 3.052527]], "positions": [[0.15338, 1.749455, 0.0], [2.728299, 1.857822, 0.0], [0.085904, 5.69569, 0.0], [2.79803, 6.204079, 0.0], [0.155635, 10.041948, 0.0], [2.730554, 10.150314, 0.0], [4.316944, 0.107835, 1.526264], [1.409403, 3.697843, 1.526264], [4.307347, 3.949836, 1.526264], [-1.423413, 7.949934, 1.526264], [1.474531, 8.201926, 1.526264], [-1.433009, 11.791934, 1.526264], [2.915668, 4.030594, 0.0], [-0.031733, 7.869175, 0.0], [1.305074, 1.728429, 1.526264], [1.57886, 10.17134, 1.526264], [4.338338, 1.009316, 0.0], [-1.454404, 10.890453, 0.0], [0.005141, 4.781101, 1.526264], [2.878793, 7.118669, 1.526264]]}}, {"material": "β-Ga₂O₃", "is_an_ordered_model_of_an_alloy": false, "strains_along_the_cell_vectors_in_the_plane_percent": [0.0, 0.0], "principal_strains_in_the_plane_percent": [0.0, 0.0], "strain_along_the_growth_percent": -0.0, "mean_bonds_A": {"Ga–O": 1.998, "Ga–O in tetrahedra": 1.844}, "electronic_permittivity_r2scan": 3.77, "share_of_exact_exchange": 0.265, "orbitals_of_the_edges_r2scan": {"valence": {"O 2p": 0.986, "Ga 4p": 0.005, "Ga 3d": 0.007}, "conduction": {"O 2s": 0.318, "O 2p": 0.009, "Ga 4s": 0.66, "Ga 4p": 0.012}}, "gap_eV": {"r²SCAN": 3.023, "HSE06": 4.17, "dielectric-dependent hybrid": 5.04, "that hybrid with spin–orbit coupling": 5.041}, "structure_before_relaxing_A": {"symbols": ["O", "O", "O", "O", "O", "O", "O", "O", "O", "O", "O", "O", "Ga", "Ga", "Ga", "Ga", "Ga", "Ga", "Ga", "Ga"], "cell": [[5.809, 0.0, 0.0], [-2.925066, 11.899769, 0.0], [0.0, 0.0, 3.039]], "positions": [[0.156354, 1.963462, 0.0], [2.764431, 2.05866, 0.0], [0.04208, 5.902285, 0.0], [2.841854, 5.997484, 0.0], [0.119503, 9.841109, 0.0], [2.72758, 9.936307, 0.0], [4.304387, 0.047599, 1.5195], [1.582036, 3.891225, 1.5195], [4.190113, 3.986423, 1.5195], [-1.306179, 7.913346, 1.5195], [1.301898, 8.008545, 1.5195], [-1.420453, 11.85217, 1.5195], [2.990452, 4.045922, 0.0], [-0.106518, 7.853848, 0.0], [1.356015, 1.903963, 1.5195], [1.527919, 9.995806, 1.5195], [4.354899, 1.070979, 0.0], [-1.470965, 10.82879, 0.0], [-0.008432, 4.878905, 1.5195], [2.892366, 7.020864, 1.5195]]}, "structure_after_relaxing_A": {"symbols": ["O", "O", "O", "O", "O", "O", "O", "O", "O", "O", "O", "O", "Ga", "Ga", "Ga", "Ga", "Ga", "Ga", "Ga", "Ga"], "cell": [[5.809, 0.0, 0.0], [-2.925066, 11.899769, 0.0], [0.0, 0.0, 3.038931]], "positions": [[0.15384, 1.95406, 0.0], [2.766487, 2.062662, 0.0], [0.036774, 5.905395, 0.0], [2.84716, 5.994374, 0.0], [0.117447, 9.837107, 0.0], [2.730094, 9.945709, 0.0], [4.309693, 0.04449, 1.519465], [1.57998, 3.887223, 1.519465], [4.192627, 3.995825, 1.519465], [-1.308693, 7.903944, 1.519465], [1.303954, 8.012546, 1.519465], [-1.425759, 11.855279, 1.519465], [2.983887, 4.061075, 0.0], [-0.099953, 7.838694, 0.0], [1.36258, 1.88881, 1.519465], [1.521354, 10.01096, 1.519465], [4.352297, 1.077577, 0.0], [-1.468363, 10.822192, 0.0], [-0.00583, 4.872308, 1.519465], [2.889764, 7.027461, 1.519465]]}}], "superlattice": {"thicknesses_A": {"β-Al₁.₅In₀.₅O₃": 10.7, "β-Ga₂O₃": 10.6}, "atoms_held": [2, 5, 9, 12, 16, 19, 22, 25, 29, 32, 36, 39, 44, 47, 50, 53, 58, 61, 64, 67, 71, 74, 78, 81, 85, 88, 93, 96, 100, 103, 107, 110, 113, 116, 121, 124, 127, 130, 135, 138], "structure_before_relaxing_A": {"symbols": ["O", "O", "O", "O", "O", "O", "O", "O", "O", "O", "O", "O", "O", "O", "O", "O", "O", "O", "O", "O", "O", "O", "O", "O", "O", "O", "O", "O", "O", "O", "O", "O", "O", "O", "O", "O", "O", "O", "O", "O", "O", "O", "In", "In", "In", "In", "In", "In", "In", "Al", "Al", "Al", "Al", "Al", "Al", "Al", "Al", "Al", "Al", "Al", "Al", "Al", "Al", "Al", "Al", "Al", "Al", "Al", "Al", "Al", "O", "O", "O", "O", "O", "O", "O", "O", "O", "O", "O", "O", "O", "O", "O", "O", "O", "O", "O", "O", "O", "O", "O", "O", "O", "O", "O", "O", "O", "O", "O", "O", "O", "O", "O", "O", "O", "O", "O", "O", "O", "O", "Ga", "Ga", "Ga", "Ga", "Ga", "Ga", "Ga", "Ga", "Ga", "Ga", "Ga", "Ga", "Ga", "Ga", "Ga", "Ga", "Ga", "Ga", "Ga", "Ga", "Ga", "Ga", "Ga", "Ga", "Ga", "Ga", "Ga", "Ga"], "cell": [[5.809, 0.0, 0.0], [-2.925066, 11.899769, 0.0], [0.0, 0.0, 21.320103]], "positions": [[0.15338, 1.749455, -0.0], [0.15338, 1.749455, 3.052527], [0.15338, 1.749455, 6.105054], [0.15338, 1.749455, 9.157581], [2.728299, 1.857822, 3.052527], [2.728299, 1.857822, 6.105054], [2.728299, 1.857822, 9.157581], [0.085904, 5.69569, -0.0], [0.085904, 5.69569, 3.052527], [0.085904, 5.69569, 6.105054], [0.085904, 5.69569, 9.157581], [2.79803, 6.204079, 3.052527], [2.79803, 6.204079, 6.105054], [2.79803, 6.204079, 9.157581], [0.155635, 10.041948, -0.0], [0.155635, 10.041948, 3.052527], [0.155635, 10.041948, 6.105054], [0.155635, 10.041948, 9.157581], [2.730554, 10.150314, 3.052527], [2.730554, 10.150314, 6.105054], [2.730554, 10.150314, 9.157581], [4.316944, 0.107835, 1.526264], [4.316944, 0.107835, 4.578791], [4.316944, 0.107835, 7.631318], [1.409403, 3.697843, 1.526264], [1.409403, 3.697843, 4.578791], [1.409403, 3.697843, 7.631318], [1.409403, 3.697843, 10.683845], [4.307347, 3.949836, 1.526264], [4.307347, 3.949836, 4.578791], [4.307347, 3.949836, 7.631318], [-1.423413, 7.949934, 1.526264], [-1.423413, 7.949934, 4.578791], [-1.423413, 7.949934, 7.631318], [-1.423413, 7.949934, 10.683845], [1.474531, 8.201926, 1.526264], [1.474531, 8.201926, 4.578791], [1.474531, 8.201926, 7.631318], [-1.433009, 11.791934, 1.526264], [-1.433009, 11.791934, 4.578791], [-1.433009, 11.791934, 7.631318], [-1.433009, 11.791934, 10.683845], [2.915668, 4.030594, -0.0], [2.915668, 4.030594, 3.052527], [2.915668, 4.030594, 6.105054], [2.915668, 4.030594, 9.157581], [-0.031733, 7.869175, 3.052527], [-0.031733, 7.869175, 6.105054], [-0.031733, 7.869175, 9.157581], [1.305074, 1.728429, 1.526264], [1.305074, 1.728429, 4.578791], [1.305074, 1.728429, 7.631318], [1.57886, 10.17134, 1.526264], [1.57886, 10.17134, 4.578791], [1.57886, 10.17134, 7.631318], [1.57886, 10.17134, 10.683845], [4.338338, 1.009316, -0.0], [4.338338, 1.009316, 3.052527], [4.338338, 1.009316, 6.105054], [4.338338, 1.009316, 9.157581], [-1.454404, 10.890453, 3.052527], [-1.454404, 10.890453, 6.105054], [-1.454404, 10.890453, 9.157581], [0.005141, 4.781101, 1.526264], [0.005141, 4.781101, 4.578791], [0.005141, 4.781101, 7.631318], [2.878793, 7.118669, 1.526264], [2.878793, 7.118669, 4.578791], [2.878793, 7.118669, 7.631318], [2.878793, 7.118669, 10.683845], [0.15384, 1.95406, 12.20331], [0.15384, 1.95406, 15.242241], [0.15384, 1.95406, 18.281172], [2.766487, 2.062662, 12.20331], [2.766487, 2.062662, 15.242241], [2.766487, 2.062662, 18.281172], [2.766487, 2.062662, 0.0], [0.036774, 5.905395, 12.20331], [0.036774, 5.905395, 15.242241], [0.036774, 5.905395, 18.281172], [2.84716, 5.994374, 12.20331], [2.84716, 5.994374, 15.242241], [2.84716, 5.994374, 18.281172], [2.84716, 5.994374, 0.0], [0.117447, 9.837107, 12.20331], [0.117447, 9.837107, 15.242241], [0.117447, 9.837107, 18.281172], [2.730094, 9.945709, 12.20331], [2.730094, 9.945709, 15.242241], [2.730094, 9.945709, 18.281172], [2.730094, 9.945709, 0.0], [4.309693, 0.04449, 10.683844], [4.309693, 0.04449, 13.722775], [4.309693, 0.04449, 16.761706], [4.309693, 0.04449, 19.800637], [1.57998, 3.887223, 13.722775], [1.57998, 3.887223, 16.761706], [1.57998, 3.887223, 19.800637], [4.192627, 3.995825, 10.683844], [4.192627, 3.995825, 13.722775], [4.192627, 3.995825, 16.761706], [4.192627, 3.995825, 19.800637], [-1.308693, 7.903944, 13.722775], [-1.308693, 7.903944, 16.761706], [-1.308693, 7.903944, 19.800637], [1.303954, 8.012546, 10.683844], [1.303954, 8.012546, 13.722775], [1.303954, 8.012546, 16.761706], [1.303954, 8.012546, 19.800637], [-1.425759, 11.855279, 13.722775], [-1.425759, 11.855279, 16.761706], [-1.425759, 11.855279, 19.800637], [2.983887, 4.061075, 12.20331], [2.983887, 4.061075, 15.242241], [2.983887, 4.061075, 18.281172], [-0.099953, 7.838694, 12.20331], [-0.099953, 7.838694, 15.242241], [-0.099953, 7.838694, 18.281172], [-0.099953, 7.838694, 0.0], [1.36258, 1.88881, 10.683844], [1.36258, 1.88881, 13.722775], [1.36258, 1.88881, 16.761706], [1.36258, 1.88881, 19.800637], [1.521354, 10.01096, 13.722775], [1.521354, 10.01096, 16.761706], [1.521354, 10.01096, 19.800637], [4.352297, 1.077577, 12.20331], [4.352297, 1.077577, 15.242241], [4.352297, 1.077577, 18.281172], [-1.468363, 10.822192, 12.20331], [-1.468363, 10.822192, 15.242241], [-1.468363, 10.822192, 18.281172], [-1.468363, 10.822192, 0.0], [-0.00583, 4.872308, 10.683844], [-0.00583, 4.872308, 13.722775], [-0.00583, 4.872308, 16.761706], [-0.00583, 4.872308, 19.800637], [2.889764, 7.027461, 13.722775], [2.889764, 7.027461, 16.761706], [2.889764, 7.027461, 19.800637]]}, "structure_after_relaxing_A": {"symbols": ["O", "O", "O", "O", "O", "O", "O", "O", "O", "O", "O", "O", "O", "O", "O", "O", "O", "O", "O", "O", "O", "O", "O", "O", "O", "O", "O", "O", "O", "O", "O", "O", "O", "O", "O", "O", "O", "O", "O", "O", "O", "O", "In", "In", "In", "In", "In", "In", "In", "Al", "Al", "Al", "Al", "Al", "Al", "Al", "Al", "Al", "Al", "Al", "Al", "Al", "Al", "Al", "Al", "Al", "Al", "Al", "Al", "Al", "O", "O", "O", "O", "O", "O", "O", "O", "O", "O", "O", "O", "O", "O", "O", "O", "O", "O", "O", "O", "O", "O", "O", "O", "O", "O", "O", "O", "O", "O", "O", "O", "O", "O", "O", "O", "O", "O", "O", "O", "O", "O", "Ga", "Ga", "Ga", "Ga", "Ga", "Ga", "Ga", "Ga", "Ga", "Ga", "Ga", "Ga", "Ga", "Ga", "Ga", "Ga", "Ga", "Ga", "Ga", "Ga", "Ga", "Ga", "Ga", "Ga", "Ga", "Ga", "Ga", "Ga"], "cell": [[5.809, 0.0, 0.0], [-2.925066, 11.899769, 0.0], [0.0, 0.0, 21.320103]], "positions": [[0.120781, 1.804999, 0.079753], [0.143398, 1.765062, 3.069367], [0.15338, 1.749455, 6.105054], [0.116315, 1.808535, 9.093799], [2.73031, 1.879668, 3.058105], [2.728299, 1.857822, 6.105054], [2.749328, 1.89205, 9.10499], [0.066899, 5.868369, 0.072192], [0.103533, 5.706536, 3.075065], [0.085904, 5.69569, 6.105054], [0.066536, 5.715072, 9.098133], [2.840386, 6.240088, 3.038631], [2.79803, 6.204079, 6.105054], [2.83264, 6.234768, 9.161423], [0.142093, 9.880783, 0.061606], [0.148043, 10.022927, 3.05197], [0.155635, 10.041948, 6.105054], [0.142116, 10.005827, 9.167799], [2.73089, 10.106129, 3.059033], [2.730554, 10.150314, 6.105054], [2.72689, 10.091638, 9.145382], [4.306735, 0.065323, 1.549248], [4.316944, 0.107835, 4.578791], [4.313472, 0.083133, 7.620416], [1.427044, 3.741297, 1.513129], [1.409403, 3.697843, 4.578791], [1.429719, 3.710078, 7.643258], [1.524502, 3.812665, 10.783051], [4.347812, 3.969151, 1.517167], [4.307347, 3.949836, 4.578791], [4.302676, 3.946378, 7.642804], [-1.353391, 7.930965, 1.385468], [-1.423413, 7.949934, 4.578791], [-1.425862, 7.977138, 7.6435], [-1.386912, 7.895341, 10.843023], [1.417162, 8.143488, 1.465232], [1.474531, 8.201926, 4.578791], [1.45471, 8.193744, 7.642582], [-1.436634, 11.832017, 1.593958], [-1.433009, 11.791934, 4.578791], [-1.437758, 11.79476, 7.630793], [-1.4274, 11.800148, 10.622103], [2.979921, 4.040747, -0.03687], [2.93111, 4.063976, 3.034129], [2.915668, 4.030594, 6.105054], [2.951566, 4.075426, 9.2044], [-0.050911, 7.849021, 3.014437], [-0.031733, 7.869175, 6.105054], [-0.071767, 7.843169, 9.215538], [1.314684, 1.774538, 1.569437], [1.305074, 1.728429, 4.578791], [1.322598, 1.748731, 7.61065], [1.530055, 10.105931, 1.567546], [1.57886, 10.17134, 4.578791], [1.572194, 10.140612, 7.614524], [1.533407, 10.087996, 10.638701], [4.335087, 1.00971, 0.056824], [4.333047, 1.014709, 3.056715], [4.338338, 1.009316, 6.105054], [4.331512, 1.006936, 9.124889], [-1.464231, 10.872592, 3.072704], [-1.454404, 10.890453, 6.105054], [-1.467939, 10.857146, 9.128077], [0.029136, 4.840029, 1.527579], [0.005141, 4.781101, 4.578791], [0.008674, 4.764432, 7.611933], [2.897842, 7.152791, 1.505422], [2.878793, 7.118669, 4.578791], [2.876735, 7.133629, 7.630096], [2.87597, 7.08542, 10.72545], [0.152981, 1.88538, 12.192285], [0.15384, 1.95406, 15.242241], [0.15325, 1.898913, 18.284127], [2.752977, 2.027997, 12.21681], [2.766487, 2.062662, 15.242241], [2.754387, 2.047241, 18.282466], [2.749284, 1.886569, 0.073698], [0.06034, 5.938576, 12.206677], [0.036774, 5.905395, 15.242241], [0.066363, 5.939415, 18.266431], [2.822853, 6.013166, 12.13922], [2.84716, 5.994374, 15.242241], [2.849389, 6.005975, 18.302443], [2.826954, 6.148031, 0.069204], [0.135511, 9.868432, 12.154937], [0.117447, 9.837107, 15.242241], [0.121494, 9.852155, 18.285469], [2.683, 10.032595, 12.136646], [2.730094, 9.945709, 15.242241], [2.717442, 9.953665, 18.30265], [2.693987, 10.030924, 0.078875], [4.308795, 0.053069, 10.62233], [4.299024, 0.047703, 13.723318], [4.309693, 0.04449, 16.761706], [4.30475, 0.085745, 19.866394], [1.571449, 3.885103, 13.729133], [1.57998, 3.887223, 16.761706], [1.520306, 3.836637, 19.719789], [4.238996, 3.939867, 10.842378], [4.190406, 4.018177, 13.742537], [4.192627, 3.995825, 16.761706], [4.272106, 3.97529, 19.654142], [-1.320462, 7.909971, 13.746581], [-1.308693, 7.903944, 16.761706], [-1.281649, 7.914602, 19.784651], [1.414945, 8.114798, 10.761417], [1.312442, 8.025068, 13.72571], [1.303954, 8.012546, 16.761706], [1.307392, 8.047127, 19.809521], [-1.429289, 11.83092, 13.7116], [-1.425759, 11.855279, 16.761706], [-1.429077, 11.815421, 19.815565], [2.956684, 4.037148, 12.262314], [2.983887, 4.061075, 15.242241], [2.972586, 4.04516, 18.239066], [-0.087597, 7.885574, 12.257533], [-0.099953, 7.838694, 15.242241], [-0.088037, 7.866525, 18.262841], [-0.063621, 7.873411, -0.035164], [1.317191, 1.803391, 10.642101], [1.357449, 1.856937, 13.710876], [1.36258, 1.88881, 16.761706], [1.302352, 1.823666, 19.83815], [1.534942, 10.032648, 13.704138], [1.521354, 10.01096, 16.761706], [1.525332, 10.060607, 19.842366], [4.334427, 1.044954, 12.173737], [4.352297, 1.077577, 15.242241], [4.333446, 1.062737, 18.300934], [-1.473583, 10.81876, 12.172054], [-1.468363, 10.822192, 15.242241], [-1.474585, 10.820308, 18.280473], [-1.467412, 10.832572, 0.052551], [-0.007789, 4.847623, 10.729196], [-0.005956, 4.885014, 13.71924], [-0.00583, 4.872308, 16.761706], [0.010785, 4.923949, 19.789129], [2.888632, 7.00737, 13.701148], [2.889764, 7.027461, 16.761706], [2.900759, 7.078374, 19.804267]]}}, "run_times": ["r²SCAN relaxation of a strained layer in the DFT code, 2 runs (20 atoms): 20 to 43 s each on 16 vCPUs (AMD EPYC, Intel Xeon).", "r²SCAN bands and permittivity of a strained layer in the DFT code, 2 runs (20 atoms): 238 to 545 s each on 16 vCPUs (AMD EPYC, Intel Xeon).", "r²SCAN, HSE06, dielectric-dependent hybrid and spin–orbit levels of a strained layer in the DFT code, 2 runs (20 atoms): 62 to 74 s each on 16 vCPUs (AMD EPYC).", "r²SCAN relaxation of the superlattice (140 atoms): 106 s on 16 vCPUs (AMD EPYC)."]}